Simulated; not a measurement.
{"formula": "C20H25NO5", "space_group": "P1", "property": "band gap", "method": {"name": "HSE06, without phonons or spin–orbit coupling, but for the values that name the coupling", "program": "dft", "known_error": "In our tests on crystals of molecules or rare-gas atoms, HSE06's gap was 2 to 4.6 eV narrower than our G₀W₀'s and 3.8 narrower than one measured band gap, though 0.3 above one edge of absorption."}, "notes": ["HSE06's band edges were sought on its k-mesh, at points where the ground state's bands lie at or near their edges, and where its own levels pointed to a narrower gap. So a place that symmetry doesn't fix is usually taken from those bands, and is only rough.", "Coordinates of k are in the reciprocal axes of the conventional cell."], "values": {"band_gap_eV": 4.84, "gap_type": "indirect, but nearly direct", "valence_top_at": "zone-boundary point k = (0.5, 0.5, 0.5)", "conduction_bottom_at": "near k = (0.21, −0.08, 0.52)", "least_direct_gap_eV": 4.87, "least_direct_gap_at": "zone-boundary point k = (0.5, 0, 0.5)", "band_gap_with_spin_orbit_eV": 4.84}, "structure": {"cell": {"a": 7.358, "b": 7.659, "c": 8.344, "alpha": 83.65, "beta": 70.01, "gamma": 71.46}, "sites": [["C", "1a", 0, 0, 0], ["C", "1a", 0.0025, 0.6872, 0.995], ["C", "1a", 0.0537, 0.5005, 0.0792], ["C", "1a", 0.205, 0.2848, 0.618], ["C", "1a", 0.2776, 0.4297, 0.0672], ["C", "1a", 0.2883, 0.7509, 0.0297], ["C", "1a", 0.3255, 0.2412, 0.1579], ["C", "1a", 0.3384, 0.5751, 0.1305], ["C", "1a", 0.3865, 0.2527, 0.3184], ["C", "1a", 0.4262, 0.4369, 0.3238], ["C", "1a", 0.4186, 0.7189, 0.8367], ["C", "1a", 0.4271, 0.3895, 0.8921], ["C", "1a", 0.4966, 0.5203, 0.7802], ["C", "1a", 0.5326, 0.2047, 0.8796], ["C", "1a", 0.5505, 0.9344, 0.3525], ["C", "1a", 0.5491, 0.4917, 0.1496], ["C", "1a", 0.6608, 0.4514, 0.6344], ["C", "1a", 0.6916, 0.1336, 0.7313], ["C", "1a", 0.75, 0.2618, 0.6075], ["C", "1a", 0.9439, 0.8791, 0.5696], ["H", "1a", 0.0182, 0.4003, 0.0204], ["H", "1a", 0.0731, 0.9278, 0.5561], ["H", "1a", 0.0539, 0.092, 0.0508], ["H", "1a", 0.0539, 1.0095, 0.8597], ["H", "1a", 0.0723, 0.6736, 0.855], ["H", "1a", 0.0755, 0.249, 0.7088], ["H", "1a", 0.1799, 0.4324, 0.6283], ["H", "1a", 0.1929, 0.1913, 0.2031], ["H", "1a", 0.3435, 0.2081, 0.6466], ["H", "1a", 0.3261, 0.8575, 0.0774], ["H", "1a", 0.3283, 0.8066, 0.7609], ["H", "1a", 0.4754, 0.9117, 0.4876], ["H", "1a", 0.4699, 0.4442, 0.4344], ["H", "1a", 0.4679, 0.904, 0.2777], ["H", "1a", 0.5488, 0.77, 0.8108], ["H", "1a", 0.6135, 0.5982, 0.16], ["H", "1a", 0.6616, 0.384, 0.0618], ["H", "1a", 0.7063, 0.8438, 0.313], ["H", "1a", 0.7263, 0.5449, 0.5423], ["H", "1a", 0.8763, 0.2143, 0.4926], ["H", "1a", 0.8348, 0.0472, 0.0435], ["H", "1a", 0.8393, 0.7444, 0.0189], ["H", "1a", 0.8974, 0.9187, 0.4562], ["H", "1a", 0.9628, 0.51, 0.2148], ["H", "1a", 0.9868, 0.7302, 0.5818], ["O", "1a", 0.2138, 0.2386, 0.4543], ["O", "1a", 0.2477, 0.587, 0.3165], ["O", "1a", 0.4793, 0.1101, 0.0289], ["O", "1a", 0.5643, 0.1175, 0.3242], ["O", "1a", 0.7805, 0.9489, 0.7216], ["N", "1a", 0.0684, 0.8148, 0.0627]], "relaxed_in": "r²SCAN+rVV10", "starting_structure": "a measured one from the Crystallography Open Database"}, "ground_state": {"method": "r²SCAN+rVV10", "program": "dft", "energy_above_hull_meV_per_atom": 233, "band_gap_eV": 3.95, "magnetic_order": "none"}, "notes_on_the_results": {"notes": ["Spin–orbit coupling doesn't change the gap in r²SCAN on this structure, and so is taken not to change HSE06's."]}, "run_times": {"this_property": ["HSE06 single point with band energies (51 atoms, 18 k-points, bands at 7 k-points): 39 s on 16 vCPUs (AMD EPYC).", "r²SCAN single point, 2 runs (51 atoms): 9 s (3×3×3 k-mesh) and 25 s (100 k-points) on 16 vCPUs (AMD EPYC).", "r²SCAN single point with band energies, 3 runs (51 atoms, 3×3×3 k-mesh): from 14 s (bands at 15 k-points) to 32 s (bands at 120 k-points) on 16 vCPUs (AMD EPYC), summing to 68 s.", "r²SCAN+SOC single point with band energies (51 atoms, 3×3×3 k-mesh, with a search for the band edges over many further k-points): 81 s on 16 vCPUs (AMD EPYC).", "Together these used 59 vCPU-minutes.", "Of these, the runs added for a study of the band edges with spin–orbit coupling (methods run: r²SCAN, r²SCAN+SOC) used 49 vCPU-minutes.", "A calculation may also rest on runs that weren't added for it."]}}